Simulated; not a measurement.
{"series": "A radical breaks one of a surface atom's bonds (the etchant: X; the surface: Si₀.₅Ge₀.₅(100)-(2×1), with one X on each dimer atom; the site: atom 49, (*Ge)(*Si)SiX₂; the bond: to *Ge (a back bond); the atom's end groups: X₂; the atom's bonds to the solid: 2; the atom that the radical attacks: the reacting one; the earlier steps: 1 × X₂)", "what_changes": "the halogen X", "about": "These values are gathered from the members' own records, and the series may have further members that aren't given here. A pair of members is compared in the methods that have both. The methods disagree on it if two put it in opposite orders, each by more than any stated margin, and it's otherwise too close to tell if one is within that margin. Signs are counted likewise. A percentage is null where the mean size is within the margin. Agreement between methods doesn't show that they're right.", "quantities": [{"quantity": "the reaction energy, in eV", "methods_and_checks": ["Plane-wave PAW DFT on slabs in the DFT code, with no zero-point terms. A learned potential proposed the structures, r²SCAN+rVV10 converged them, and any other method is a single point on those. For five abstractions of H from silanes and germane by H or Br atoms in the gas, whose measured activation energies are 0.03 to 0.22 eV, r²SCAN+rVV10 and HSE06-D3(BJ) gave no barrier, and CCSD(T) on r²SCAN+rVV10's paths was 67% too low, so all missed our mark. The highest step of one atom's removal didn't predict the measured activation energies of eight whole etches of Si and SiO₂, and missed our mark. Three of those, all by halogens or their atoms, had a stage for which no path to a stable product was found, and the other five were off by 0.8 eV on average (about 80%). RPBE has no dispersion term, so can put a state that dispersion binds, as it does a large adsorbed molecule, far too high. The methods' agreement is therefore also counted without it. A value “on a cluster” is a hybrid's on the slab, corrected to the named method on a cluster that is cut from it, and so isn't independent of that hybrid's."], "members": [{"member": "F", "note": "Its own record lists a doubt. A search for the etchant's first reaction there has a record of its own.", "r²SCAN+rVV10": -4.13, "CCSD(T) on a cluster": -3.96, "HSE06-D3(BJ)": -3.84, "rev-vdW-DF2": -4.22, "RPBE": -3.74, "ωB97M-V on a cluster": -4.02}, {"member": "Cl", "note": "Its own record lists a doubt. Its layer is crowded, and the value includes that strain or its relief.", "r²SCAN+rVV10": -2.43, "CCSD(T) on a cluster": -2.21, "HSE06-D3(BJ)": -2.34, "rev-vdW-DF2": -2.26, "RPBE": -1.64, "ωB97M-V on a cluster": -2.41}], "agreement": {"margin": 0.03, "all methods but CCSD(T) on a cluster and RPBE and ωB97M-V on a cluster": {"on_each_member's_sign": {"agree": 2, "disagree": 0}, "on_each_pair's_order": {"agree": 1, "disagree": 0}}, "all methods": {"on_each_member's_sign": {"agree": 2, "disagree": 0}, "on_each_pair's_order": {"agree": 1, "disagree": 0}}, "HSE06-D3(BJ) against r²SCAN+rVV10": {"on_each_member's_sign": {"agree": 2, "disagree": 0}, "on_each_pair's_order": {"agree": 1, "disagree": 0}, "mean_difference": 0.19, "mean_absolute_difference_as_percent_of_the_mean_size": 5.8, "mean_absolute_difference_in_changes_between_members_as_percent_of_their_mean_size": 11.8}, "rev-vdW-DF2 against r²SCAN+rVV10": {"on_each_member's_sign": {"agree": 2, "disagree": 0}, "on_each_pair's_order": {"agree": 1, "disagree": 0}, "mean_difference": 0.04, "mean_absolute_difference_as_percent_of_the_mean_size": 4.0, "mean_absolute_difference_in_changes_between_members_as_percent_of_their_mean_size": 15.3}, "CCSD(T) on a cluster against r²SCAN+rVV10": {"on_each_member's_sign": {"agree": 2, "disagree": 0}, "on_each_pair's_order": {"agree": 1, "disagree": 0}, "mean_difference": 0.195, "mean_absolute_difference_as_percent_of_the_mean_size": 5.9, "mean_absolute_difference_in_changes_between_members_as_percent_of_their_mean_size": 2.9}, "RPBE against r²SCAN+rVV10": {"on_each_member's_sign": {"agree": 2, "disagree": 0}, "on_each_pair's_order": {"agree": 1, "disagree": 0}, "mean_difference": 0.59, "mean_absolute_difference_as_percent_of_the_mean_size": 18.0, "mean_absolute_difference_in_changes_between_members_as_percent_of_their_mean_size": 23.5}, "ωB97M-V on a cluster against r²SCAN+rVV10": {"on_each_member's_sign": {"agree": 2, "disagree": 0}, "on_each_pair's_order": {"agree": 1, "disagree": 0}, "mean_difference": 0.065, "mean_absolute_difference_as_percent_of_the_mean_size": 2.0, "mean_absolute_difference_in_changes_between_members_as_percent_of_their_mean_size": 5.3}}}]}